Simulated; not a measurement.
{"molecule": "YBr2", "what": "How yttrium dibromide ionises, takes up an electron and breaks into ions, in the gas", "formula": "Br2Y", "about": "Each species is calculated as one molecule in vacuum, in its lowest form found. Molecules are chosen to fill series, and some have never been made.", "series": ["The ions of MBr2, in the gas", "The ions of YX2, in the gas", "The ions of YBrₙ, in the gas", "Ions by the loss of Br from MBr2, in the gas", "Ions by the loss of X from YX2, in the gas", "Ions by the loss of Br from YBrₙ, in the gas"], "method": {"program": "PySCF 2.15.1, with density fitting. Our own code converges most of its orbitals, by direct minimisation, moves the atoms, and does some of its sums in a faster order.", "structures": "Relaxed in ωB97X-D3(BJ) and def2-TZVP (def2-SVP on C and H past 12 atoms), with core potentials beyond Kr, and with diffuse s and p functions for an anion. Differences of its forces gave the harmonic vibrations. Hirshfeld's charges and spins rest on spherical, spin-restricted Hartree–Fock atoms in their ground configurations, with fractional fillings.", "search": "A neutral's shapes, conformers and spins were searched with the learned potential OrbMol-v2, and then with DFT. Each ion was relaxed in its likely spins, first in def2-SVP, from the neutral's structure, from forms that the potential proposed and, with up to 8 atoms, from stretched and bent ones. It's the lowest form that any start reached, even if its bonds changed. Other isomers weren't searched for, and may lie lower.", "energies": "Differences of single points on those structures, with all electrons and scalar relativity (X2C), in x2c-TZVPPall with diffuse s, p and d functions (on H, x2c-TZVPall with a diffuse s). Each electronic state is the lowest found in ωB97X-D3(BJ), and the other methods start from it. Open shells are unrestricted, and so is a singlet where that was found to lower it. The main method is ωB97M-V, whose VV10 term is added after convergence, and B2GP-PLYP is a double hybrid. Each species has the spin that is lowest in ωB97M-V, unless all three other functionals put another lower. PBE0, and r²SCAN more so, tend to spread a hole or an extra electron too widely, which makes such ions too stable. An anion counts only if it holds its electron, in ωB97M-V and at its own structure, since the energy of one that doesn't depends on the basis.", "CCSD(T)": "On BHandHLYP's determinant of the same state, in x2c-QZVPPall with diffuse s to f functions (on H, x2c-TZVPPall with diffuse s and p). The empty orbitals are cut to the natural ones with fillings over about 10⁻⁴, and MP2 adds the rest. The valence is correlated, with the outer core of groups 1 to 12 and the filled d shell of groups 13 and 14. It isn't extrapolated to a complete basis.", "shared_terms": "Every method's value includes the same spin–orbit shift, from two-component X2C with Boettger's screening, in a split-valence basis, with 30% exact and 70% non-collinear Slater exchange, whose spin part is scaled where a transition metal's spin would otherwise change. In tests that scaling itself lowered a state by up to 0.14 eV (2% of an ionisation energy), and which states had it isn't recorded. The shift can also miss much of a degenerate level's lowering, which matters most in small radicals of heavy metals. Adiabatic values and thresholds are for 0 K, with the same unscaled zero-point energies. Vertical ones have none. An affinity is positive where the anion lies below the neutral.", "neutrals_whose_search_was_refined_in_PBE0-D3(BJ)_in_dft": ["YBr2", "YBr"]}, "checks_against_measurements": ["On 24 measured vertical ionisation energies of transition metals' compounds (d⁰ and d¹⁰ halides and oxides, metallocenes and two carbonyls), ωB97M-V is off by a mean of 0.22 eV (2.3%), which passes the limit of 5% that was set beforehand, as do its trends. It had no case like this one, so this counts as unchecked.", "On 23 measured adiabatic ionisation energies of transition metals' compounds (small oxides, carbonyls, Cp compounds and three monofluorides), ωB97M-V is off by a mean of 0.22 eV (2.9%), which passes the limit of 5% that was set beforehand, as do its trends. It had no case like this one, so this counts as unchecked.", "On 36 measured adiabatic electron affinities of transition metals' compounds (mostly oxides and carbonyls, with only two halides), ωB97M-V is off by a mean of 0.20 eV (9.8%), which passes the limit of 12% that was set beforehand, as do its trends. It had no case like this one, so this counts as unchecked.", "On 14 measured vertical detachment energies (two thirds of them of metal halides' closed-shell anions), ωB97M-V is off by a mean of 0.13 eV (2.7%), but that is too few to judge. It gave no value for 1 more. Its mean signed error is -2.0%, and its largest is 0.22 eV. Its differences between related molecules are 17% off, and 5 of the 5 that are clearly not zero have the right sign. The other methods' mean errors are PBE0-D3(BJ) 11.1% on 14, r²SCAN-D4 15.0% on 14, B2GP-PLYP-D3(BJ) 5.4% on 14, CCSD(T) 1.2% on 14.", "On 16 measured thresholds of dissociative ionisation (of halomethanes, three hydrides and three carbonyls), ωB97M-V is off by a mean of 0.25 eV (2.1%), which passes the limit of 3% that was set beforehand, as do its trends. It had no case like this one, so this counts as unchecked.", "Vertical affinities and the other thresholds have no check of their own."], "check_of_the_search": "120 of these molecules, of up to 25 atoms, were drawn at random and calculated again from other starts, with twice the search. Of 63 main-group ones, 59 kept their ionisation energies and adiabatic affinity within 0.05 eV (about 0.5% of an ionisation energy), and in 1 a value changed by over 0.2 eV or only one search found the ion. Of 57 with a transition metal, 54 kept their ionisation energies and adiabatic affinity within 0.05 eV (about 0.5% of an ionisation energy), and in none a value changed by over 0.2 eV or only one search found the ion.", "check_in_a_second_code": "Psi4 1.11 repeated ωB97M-V's single points for 56 small molecules drawn at random, from its own first guess and with no search for the electronic state. Of 99 adiabatic ionisation energies and affinities, 88 agree within 0.02 eV (about 0.2% of an ionisation energy, or 1% of an affinity), and 9 differ by over 0.1 eV. In 8 of those Psi4's total energies are the higher, as they would be if it stopped in a higher state. The median difference is 0.3 meV. ", "ionisation": {"vertical_ionisation_energy": {"eV": {"ωB97M-V": 6.62, "PBE0-D3(BJ)": 6.64, "r²SCAN-D4": 6.58, "B2GP-PLYP-D3(BJ)": 6.66, "CCSD(T)": 6.67}, "agreement": "They agree on its sign, and span 0.09 eV (1% of ωB97M-V's).", "of_which_eV": {"spin–orbit": 0.0}}, "adiabatic_ionisation_energy": {"eV": {"ωB97M-V": 6.54, "PBE0-D3(BJ)": 6.52, "r²SCAN-D4": 6.47, "B2GP-PLYP-D3(BJ)": 6.57, "CCSD(T)": 6.61}, "agreement": "They agree on its sign, and span 0.14 eV (2% of ωB97M-V's).", "of_which_eV": {"zero-point": 0.01, "spin–orbit": 0.0}}, "the_ion's_relaxation_from_the_neutral's_structure_in_ωB97M-V_eV": -0.1, "the_orbital_that_is_emptied_in_ωB97M-V": {"percent_on": {"Y 5s": 60, "Y 4d": 24, "beyond the free atoms' filled and partly filled shells": 14}, "rms_radius_Å": 1.9, "without_that_electron_it_is_a": "singlet"}}, "attachment": {"vertical_electron_affinity": {"eV": {"ωB97M-V": 1.5, "PBE0-D3(BJ)": 1.35, "r²SCAN-D4": 1.2, "B2GP-PLYP-D3(BJ)": 1.45, "CCSD(T)": 1.62}, "agreement": "They agree on its sign, and span 0.42 eV (28% of ωB97M-V's).", "of_which_eV": {"spin–orbit": 0.0}}, "adiabatic_electron_affinity": {"eV": {"ωB97M-V": 1.7, "PBE0-D3(BJ)": 1.47, "r²SCAN-D4": 1.29, "B2GP-PLYP-D3(BJ)": 1.62, "CCSD(T)": 1.76}, "agreement": "They agree on its sign, and span 0.47 eV (28% of ωB97M-V's).", "of_which_eV": {"zero-point": 0.01, "spin–orbit": 0.0}}, "anion's_vertical_detachment_energy": {"eV": {"ωB97M-V": 1.77, "PBE0-D3(BJ)": 1.57, "r²SCAN-D4": 1.44, "B2GP-PLYP-D3(BJ)": 1.67, "CCSD(T)": 1.78}, "agreement": "They agree on its sign, and span 0.34 eV (19% of ωB97M-V's).", "of_which_eV": {"spin–orbit": 0.0}}, "the_ion's_relaxation_from_the_neutral's_structure_in_ωB97M-V_eV": -0.2, "the_extra_electron's_orbital_in_the_relaxed_anion_in_ωB97M-V": {"percent_on": {"Y 5s": 68, "Y 4d": 25, "beyond the free atoms' filled and partly filled shells": 7}, "rms_radius_Å": 2.3, "without_that_electron_it_is_a": "doublet"}}, "breaking": {"a_threshold_is": "The least energy that an electron has to bring, for two parts at rest in their lowest forms. An ion can appear later than that, since no barrier or rate of breaking is calculated, and attachment happens only at the molecule's resonances, which aren't calculated either. A negative threshold means that the step gives out energy. To break a bond into neutrals or an ion pair, an electron usually has to excite the molecule first, which can take several eV more than the energy given. Only the breaks that are listed were calculated, and another, such as one within a ligand or the loss of H2 or HX, may need less.", "breaks": [{"parts": [{"species": "YBr", "name": "yttrium monobromide", "spins": {"YBr": "singlet", "YBr⁺": "doublet", "YBr⁻": "doublet"}, "in_ωB97M-V_eV": {"adiabatic ionisation energy": 6.55, "adiabatic electron affinity": 0.61}}, {"species": "Br", "name": "bromine atom", "spins": {"Br": "doublet", "Br⁺": "triplet", "Br⁻": "singlet"}, "in_ωB97M-V_eV": {"adiabatic ionisation energy": 11.71, "adiabatic electron affinity": 3.23}}], "thresholds": [{"bond dissociation energy at 0 K": "YBr2 → YBr + Br", "eV": {"ωB97M-V": 4.17, "PBE0-D3(BJ)": 4.5, "r²SCAN-D4": 4.79, "B2GP-PLYP-D3(BJ)": 4.38, "CCSD(T)": 4.18}, "agreement": "They agree on its sign, and span 0.62 eV (15% of ωB97M-V's).", "of_which_eV": {"zero-point": -0.02, "spin–orbit": -0.15}}, {"dissociative ionisation": "e⁻ + YBr2 → YBr⁺ + Br + 2 e⁻", "eV": {"ωB97M-V": 10.73, "PBE0-D3(BJ)": 10.82, "r²SCAN-D4": 10.91, "B2GP-PLYP-D3(BJ)": 10.84, "CCSD(T)": 10.8}, "agreement": "They agree on its sign, and span 0.18 eV (2% of ωB97M-V's).", "of_which_eV": {"zero-point": -0.02, "spin–orbit": -0.15}, "dissociation_energy_of_YBr2⁺_into_these_in_ωB97M-V_eV": 4.19}, {"dissociative ionisation": "e⁻ + YBr2 → YBr + Br⁺ + 2 e⁻", "eV": {"ωB97M-V": 15.88, "PBE0-D3(BJ)": 16.25, "r²SCAN-D4": 16.6, "B2GP-PLYP-D3(BJ)": 16.05, "CCSD(T)": 15.85}, "agreement": "They agree on its sign, and span 0.75 eV (5% of ωB97M-V's).", "of_which_eV": {"zero-point": -0.02, "spin–orbit": -0.2}, "dissociation_energy_of_YBr2⁺_into_these_in_ωB97M-V_eV": 9.35}, {"dissociative attachment": "e⁻ + YBr2 → YBr⁻ + Br", "eV": {"ωB97M-V": 3.56, "PBE0-D3(BJ)": 3.65, "r²SCAN-D4": 3.67, "B2GP-PLYP-D3(BJ)": 3.8, "CCSD(T)": 3.51}, "agreement": "They agree on its sign, and span 0.29 eV (8% of ωB97M-V's).", "of_which_eV": {"zero-point": -0.02, "spin–orbit": -0.19}, "dissociation_energy_of_YBr2⁻_into_these_in_ωB97M-V_eV": 5.26}, {"dissociative attachment": "e⁻ + YBr2 → YBr + Br⁻", "eV": {"ωB97M-V": 0.94, "PBE0-D3(BJ)": 1.24, "r²SCAN-D4": 1.46, "B2GP-PLYP-D3(BJ)": 1.14, "CCSD(T)": 0.92}, "agreement": "They agree on its sign, and span 0.54 eV (57% of ωB97M-V's).", "of_which_eV": {"zero-point": -0.02, "spin–orbit": 0.01}, "dissociation_energy_of_YBr2⁻_into_these_in_ωB97M-V_eV": 2.64}, {"ion pair": "e⁻ + YBr2 → YBr⁺ + Br⁻ + e⁻", "eV": {"ωB97M-V": 7.5, "PBE0-D3(BJ)": 7.56, "r²SCAN-D4": 7.59, "B2GP-PLYP-D3(BJ)": 7.61, "CCSD(T)": 7.54}, "agreement": "They agree on its sign, and span 0.11 eV (1% of ωB97M-V's).", "of_which_eV": {"zero-point": -0.02, "spin–orbit": 0.0}}]}], "notes": ["In ωB97M-V the lowest dissociative ionisation here is e⁻ + YBr2 → YBr⁺ + Br + 2 e⁻, at 10.73 eV. It's the lowest in the other methods too.", "In ωB97M-V the lowest dissociative attachment here is e⁻ + YBr2 → YBr + Br⁻, at 0.94 eV. It's the lowest in the other methods too."]}, "structures": [{"species": "YBr2", "spin": "doublet", "⟨S²⟩_in_ωB97M-V": 0.75, "in_ωB97X-D3(BJ)": {"parts": [{"part": "Y", "count": 1, "Hirshfeld_charge_e": 0.55, "Hirshfeld_spin": 0.95}, {"part": "Br", "count": 2, "distances_Å": {"Y–Br": 2.56}, "Hirshfeld_charge_e": -0.28, "Hirshfeld_spin": 0.03}], "angles_degrees": {"Br–Y–Br": [132]}, "zero_point_energy_eV": 0.037, "harmonic_wavenumbers_cm⁻¹": "38 243 308", "atoms_Å": "Y 0.000 0.000 0.000; Br -2.394 -0.386 0.821; Br 1.538 -1.365 -1.525"}}, {"species": "YBr2⁺", "spin": "singlet", "starts_relaxed": {"by the learned potential": 22, "by DFT": 7}, "in_ωB97X-D3(BJ)": {"parts": [{"part": "Y", "count": 1, "Hirshfeld_charge_e": 1.21}, {"part": "Br", "count": 2, "distances_Å": {"Y–Br": 2.476}, "Hirshfeld_charge_e": -0.1}], "angles_degrees": {"Br–Y–Br": [114]}, "zero_point_energy_eV": 0.044, "harmonic_wavenumbers_cm⁻¹": "58 308 347", "atoms_Å": "Y 0.000 0.000 0.000; Br -2.271 -0.751 0.639; Br 1.235 -1.590 -1.440"}}, {"species": "YBr2⁻", "spin": "singlet", "spins_relaxed": ["singlet", "triplet"], "starts_relaxed": {"by the learned potential": 36, "by DFT": 14}, "in_ωB97X-D3(BJ)": {"parts": [{"part": "Y", "count": 1, "Hirshfeld_charge_e": -0.14}, {"part": "Br", "count": 2, "distances_Å": {"Y–Br": 2.638}, "Hirshfeld_charge_e": -0.43}], "angles_degrees": {"Br–Y–Br": [180]}, "zero_point_energy_eV": 0.03, "harmonic_wavenumbers_cm⁻¹": "16 17 179 269", "atoms_Å": "Y 0.000 0.000 0.000; Br -2.219 0.542 1.321; Br 2.221 -0.541 -1.316"}}], "run_times": ["ωB97X-D3(BJ) relaxations of a neutral species, with its vibrations, and its single points in four functionals and with spin–orbit coupling, and its ions at that structure, its Hartree–Fock orbitals and its dipole in small fields, in PySCF, 3 runs (1 to 3 atoms): 18 to 441 s each on 4 vCPUs (AMD EPYC).", "CCSD(T) in a quadruple-zeta basis, in PySCF, 3 runs (3 atoms): 52 to 253 s each on 8 vCPUs (AMD EPYC, Intel Xeon).", "search over the ions' shapes, conformers and spins, with the learned potential OrbMol-v2 (3 atoms): 14 s on 4 vCPUs (AMD EPYC).", "ωB97X-D3(BJ) relaxations of a cation, with its vibrations, and its single points in four functionals and with spin–orbit coupling, in PySCF, 3 runs (1 to 3 atoms): 17 to 376 s each on 4 vCPUs (AMD EPYC).", "ωB97X-D3(BJ) relaxations of an anion, with its vibrations, and its single points in four functionals and with spin–orbit coupling, in PySCF, 3 runs (1 to 3 atoms): 22 to 618 s each on 4 vCPUs (AMD EPYC).", "CCSD(T) in a quadruple-zeta basis, in PySCF, 6 runs (1 to 2 atoms): 13 to 109 s each on 4 vCPUs (AMD EPYC, Intel Xeon)."]}